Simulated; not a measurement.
{"property": "formation energy and charge levels of a defect in a 2D semiconductor or insulator", "host": "monolayer WSe₂ (2H) under 2% biaxial compression", "formula": "WSe2", "defect": "Si on a site of Se", "symbol": "Si_Se", "series": ["Atoms on a site of Se, in monolayer WSe₂ under 2% biaxial compression, with what is put in changing", "Si_Se in monolayer WSe₂, with the biaxial strain changing"], "method": "Plane-wave PAW DFT in our DFT code, on a free-standing monolayer that repeats only in its plane, with no symmetry and no vibrations. r²SCAN+rVV10 made 78 rough relaxations in a cell of 48 sites at one k-point, from different sites, remade bonds, random moves and net spins, and from the lowest neutral shapes among 120 relaxations in a learned potential. The search had no starts from the learned potential PET-MAD. In 3,051 other cases its starts gave a neutral form over 0.1 eV (4% of a typical gap) below the other first starts' in 1.0%, and such a form of another defect in 2.4%. That test covered only neutral states. r²SCAN+rVV10 relaxed the lowest few at each charge in the main cell of 108 sites at Γ, and HSE06, which has no dispersion here, relaxed the lowest few of those, and each charge's shape at the next. r²SCAN+rVV10 also tried HSE06's lowest. rev-vdW-DF2 relaxed only r²SCAN+rVV10's lowest, or failing that HSE06's. Each of these three functionals has its own lattice, which is strained and held. Forces were brought under 0.025 eV/Å. The charges from −2 to +2 were tried. The screened hybrid is a single point on HSE06's structure. It is r²SCAN with a share of exact exchange that follows the sheet's calculated screening, from 7% at short range to 100% at long range. Spin–orbit coupling is only in the values that name it, which are single points with any moment along the normal. Each listed charge's lowest state in the main cell was tested by our DFT code's search for lower electronic states. A charged cell is corrected to a lone defect by our own form of the dielectric-slab correction (after Komsa and others, Phys. Rev. X 4, 031044), with r²SCAN+rVV10's static polarisabilities and the far atoms' potentials.", "lab_check_and_known_error": "This kind missed its lab check for levels, sites and ionisation energies, and passed it for the type of doping. The levels were measured by tunnelling in Mo and W dichalcogenides on substrates, while these sheets are free, and are themselves uncertain by 0.1 to 0.35 eV. With spin–orbit shifts added, HSE06's one-electron levels missed 21 measured depths by 0.30 eV on average (14% of the gap, against a mark of 10%), mostly by being shallower, and ordered 87% of clearly different pairs rightly. Its charge transition levels missed 12 by 0.29 eV (15%), the screened hybrid's by 0.27 (14%), and both ordered only 55% rightly. HSE06 had the measured type of doping in 24 of 26 cases, and the site, shape or spin in 10 of 14, some of them measured on thicker crystals, and two hosts' ionisation energies missed by 3% on average. Before doubtful measurements were set aside those were 25 of 29, 10 of 15 and, for three hosts, 6%. No formation energy was checked against a measurement. In r²SCAN+rVV10, and mostly in Mo and W dichalcogenides, a cell about twice as large moved formation energies and levels by 0.02 eV on average (under 1% of the mean energy or gap), though a shallow carrier's can move by 0.2. In that functional VASP repeated 49 formation energies to 0.02 eV on average (0.7% of their mean size), and 99 levels to under 0.01 eV (0.3% of the gap). In 59 cases from across this kind, a search with three times the starts found an HSE06 state that was over 0.1 eV lower (4% of a typical gap) at 10 of 195 charges, by up to 0.85 eV, though at none in a Mo or W dichalcogenide.", "definitions": "A defect counts as named while its guests stay near their sites and no other atom leaves its own by most of a bond. Other defects of the same atoms, such as swaps, weren't searched in full. Charge transition levels are thermodynamic, between the lowest shapes and spins found at each charge, and include the weakly screened energy of charging a sheet in vacuum. Of the band gaps, only the screened hybrid's and G₀W₀'s have that energy too, so a level just beyond another method's edge (a negative depth) can be inside a free sheet's gap. The screened hybrid's depths can be a few tenths of an eV too large, as its gap is mostly wider than G₀W₀'s and lacks spin–orbit coupling. A substrate or a dielectric would narrow the gap, and make donors and acceptors shallower. A carrier spreads over the cell if its mean weight on the outer half of the atoms is over 60% of that on all. A charge that is only such a carrier isn't counted, and a method that doesn't hold a charge has no value for its levels. A defect that is positive at mid-gap acts as a donor, and one that is negative as an acceptor, while a neutral one may still be a deep trap. There two charges are given where a level lies within 0.1 eV, and a neutral defect's spread carrier counts as given up. The screening length is 2π times the in-plane polarisability. One-electron levels are Kohn–Sham eigenvalues above that method's valence band, aligned by the far atoms with no charge correction. They're among the ten bands on either side of the last filled one, less those that spread over the cell. Without spin or spin–orbit coupling each holds two electrons. HSE06's solid reservoirs have r²SCAN+rVV10's cells, which are scaled to its own minimum unless they hold layers, chains or molecules. In a limit that is rich in one of the host's elements, the monolayer sets the other's, and no further compound is considered. A method in which the monolayer is unstable against its elements has no such limits. Heights count from the bent sheet, and nearest atoms are in Å from the defect's middle, with z along the normal. Moments are Hirshfeld's. A small v is a vacancy.", "notes": ["Si_Se(+1) has another spin within 0.05 eV in HSE06, so its spin is undecided.", "At the charge +2, HSE06 didn't hold a further hole at the defect.", "In the screened hybrid the charge +1 is stable over less than 0.15 eV, which is within the method's error.", "In the screened hybrid the charge -2 is stable over less than 0.15 eV, which is within the method's error."], "host_values": {"lattice_constants_Å": {"HSE06": [3.221], "r²SCAN+rVV10": [3.233], "rev-vdW-DF2": [3.238]}, "bonds_in_HSE06_Å": {"W–Se": [2.51]}, "band_gap_eV": {"HSE06": 2.15, "screened hybrid": 2.67, "r²SCAN+rVV10": 1.77, "rev-vdW-DF2": 1.55, "r²SCAN+rVV10 with spin–orbit coupling": 1.42}, "valence_band_from_the_vacuum_eV": {"HSE06": -5.4, "screened hybrid": -5.7, "r²SCAN+rVV10": -5.26, "rev-vdW-DF2": -5.24, "r²SCAN+rVV10 with spin–orbit coupling": -5.03}, "static_screening_length_in_r²SCAN+rVV10_Å": 43.5, "formation_energy_eV_per_formula_unit": {"HSE06": -1.9, "r²SCAN+rVV10": -1.58, "rev-vdW-DF2": -1.44}}, "formation_energy_when_neutral_eV": {"from diamond-structure Si and solid Se (P3_121)": {"HSE06": 3.46, "r²SCAN+rVV10": 3.43, "rev-vdW-DF2": 3.15}, "on the two limits": "They are lower bounds, since a guest's own compounds with the host's elements may form first, which can raise them by several eV.", "W-rich, with Si from diamond-structure Si": {"HSE06": 2.51, "r²SCAN+rVV10": 2.64, "rev-vdW-DF2": 2.43}, "Se-rich, with Si from diamond-structure Si": {"HSE06": 3.46, "r²SCAN+rVV10": 3.43, "rev-vdW-DF2": 3.15}}, "charge_with_the_Fermi_level_at_mid_gap": {"HSE06": "-1", "screened hybrid": "-1", "r²SCAN+rVV10": "-1", "rev-vdW-DF2": "0 or -1"}, "charges_stable_within_the_gap": {"HSE06": [0, -1], "screened hybrid": [1, 0, -1, -2]}, "charge_transition_levels": [{"transition": "(+1/0)", "caution": "Some of these results are doubtful; see the notes after them.", "from_the_vacuum_eV": {"HSE06": -5.64, "screened hybrid": -5.57, "r²SCAN+rVV10": -5.52, "rev-vdW-DF2": -5.57}, "above_the_valence_band_eV": {"HSE06": -0.24, "screened hybrid": 0.13, "r²SCAN+rVV10": -0.25, "rev-vdW-DF2": -0.34}, "below_the_conduction_band_eV": {"HSE06": 2.39, "screened hybrid": 2.54, "r²SCAN+rVV10": 2.02, "rev-vdW-DF2": 1.88}, "notes_on_the_results": {"caution": ["The defect overlaps its images, so this value depends on the cell's size. In r²SCAN+rVV10 it moves by -0.16 eV from Γ to the zone's boundary."]}}, {"transition": "(0/-1)", "from_the_vacuum_eV": {"HSE06": -4.59, "screened hybrid": -4.67, "r²SCAN+rVV10": -4.64, "rev-vdW-DF2": -4.55, "r²SCAN+rVV10 with spin–orbit coupling": -4.62}, "above_the_valence_band_eV": {"HSE06": 0.82, "screened hybrid": 1.03, "r²SCAN+rVV10": 0.63, "rev-vdW-DF2": 0.68, "r²SCAN+rVV10 with spin–orbit coupling": 0.4}, "below_the_conduction_band_eV": {"HSE06": 1.33, "screened hybrid": 1.63, "r²SCAN+rVV10": 1.14, "rev-vdW-DF2": 0.86, "r²SCAN+rVV10 with spin–orbit coupling": 1.02}}, {"transition": "(-1/-2)", "from_the_vacuum_eV": {"HSE06": -3.05, "screened hybrid": -3.05, "r²SCAN+rVV10": -3.09, "rev-vdW-DF2": -3.27, "r²SCAN+rVV10 with spin–orbit coupling": -3.09}, "above_the_valence_band_eV": {"HSE06": 2.36, "screened hybrid": 2.65, "r²SCAN+rVV10": 2.18, "rev-vdW-DF2": 1.96, "r²SCAN+rVV10 with spin–orbit coupling": 1.93}, "below_the_conduction_band_eV": {"HSE06": -0.21, "screened hybrid": 0.01, "r²SCAN+rVV10": -0.41, "rev-vdW-DF2": -0.42, "r²SCAN+rVV10 with spin–orbit coupling": -0.51}}], "agreement_of_the_methods": "HSE06, r²SCAN+rVV10 and rev-vdW-DF2 agree on the sign of the formation energy from the elements, and span 0.31 eV, or 9% of the largest. HSE06, screened hybrid, r²SCAN+rVV10 and rev-vdW-DF2 agree on its charge at mid-gap, though a level lies close to there. From the vacuum, the 4 functionals' (+1/0) levels span 0.12 eV, or 6% of HSE06's gap. From the vacuum, the 4 functionals' (0/-1) levels span 0.12 eV, or 6% of HSE06's gap. From the vacuum, the 4 functionals' (-1/-2) levels span 0.22 eV, or 10% of HSE06's gap.", "states": [{"charge": 1, "method": "HSE06", "net_spin_μB": 3, "structure": "One Si lies on a site of Se, with 3 W at 2.49 Å.", "largest_moments_μB": ["Si 0.84", "W 0.32", "W 0.32", "W 0.31", "W 0.08", "W 0.08", "W 0.07"], "Bader_charges_e": ["Si +0.15"], "one_electron_levels_in_the_gap_eV": {"HSE06": ["0.40 (×2): down, empty, 56% on W, 30% on Se, 14% on Si", "0.99: down, empty, 48% on Si, 31% on W, 21% on Se"]}, "charge_correction_eV": 0.75, "nearest_atoms": ["Si 0.00 0.00 1.61", "W 1.58 0.92 -0.08", "W 0.00 -1.83 -0.08", "W -1.59 0.91 -0.08", "Se 3.19 0.00 1.65", "Se -1.60 2.76 1.65", "Se 1.59 -2.76 1.65", "Se 1.59 2.76 1.65", "Se -3.19 0.00 1.65", "Se -1.60 -2.76 1.65", "Se 0.00 0.00 -1.79"], "next_states_found": [{"higher_by_eV": {"HSE06": 0.03}, "net_spin_μB": 1, "structure": "One Si lies 0.06 Å inwards and 0.08 Å sideways from a site of Se, with 3 W at 2.42 and 2.51 (×2) Å."}]}, {"charge": 0, "method": "HSE06", "net_spin_μB": 0, "structure": "One Si lies 0.47 Å inwards from a site of Se, with 3 W at 2.36 Å.", "Bader_charges_e": ["Si +0.43"], "one_electron_levels_in_the_gap_eV": {"HSE06": ["1.24: empty, 47% on Si, 28% on W, 25% on Se"], "r²SCAN+rVV10 with spin–orbit coupling": ["0.58 (×2): empty"]}, "nearest_atoms": ["Si 0.00 0.00 1.21", "W 0.00 -2.00 -0.04", "W -1.73 1.00 -0.04", "W 1.73 1.00 -0.04", "Se 0.00 0.00 -1.60", "Se -1.61 2.81 1.68", "Se 1.63 -2.80 1.68", "Se 3.24 -0.01 1.68", "Se 1.61 2.81 1.68", "Se -3.24 -0.01 1.68", "Se -1.63 -2.80 1.68"], "next_states_found": [{"higher_by_eV": {"HSE06": 0.06}, "net_spin_μB": 2, "structure": "One Si lies 0.10 Å inwards and 0.06 Å sideways from a site of Se, with 3 W at 2.43, 2.48 and 2.50 Å."}, {"higher_by_eV": {"HSE06": 0.14}, "net_spin_μB": 0, "structure": "One Si lies 0.10 Å inwards from a site of Se, with 3 W at 2.43, 2.47 and 2.50 Å. Its moments are opposed (a broken-symmetry state), so this isn't a true gap between multiplets."}]}, {"charge": -1, "method": "HSE06", "net_spin_μB": 1, "structure": "One Si lies 0.15 Å inwards from a site of Se, with 3 W at 2.45 Å.", "largest_moments_μB": ["Si 0.59", "W 0.05", "W 0.05", "W 0.05"], "Bader_charges_e": ["Si +0.19"], "one_electron_levels_in_the_gap_eV": {"HSE06": ["0.16 (×2): up, filled, 66% on W, 28% on Se, 6% on Si", "0.21 (×2): down, filled, 63% on W, 28% on Se, 8% on Si", "1.71: down, empty, 45% on Si, 31% on W, 25% on Se"], "r²SCAN+rVV10 with spin–orbit coupling": ["0.17: filled", "1.16: empty"]}, "charge_correction_eV": 0.78, "nearest_atoms": ["Si 0.00 0.00 1.51", "W 0.00 -1.88 -0.06", "W 1.63 0.94 -0.06", "W -1.63 0.94 -0.06", "Se 1.60 -2.76 1.66", "Se -1.60 -2.76 1.66", "Se -1.59 2.77 1.66", "Se 3.19 0.00 1.66", "Se 1.59 2.77 1.66", "Se -3.19 0.00 1.66", "Se 0.00 0.00 -1.72"]}, {"charge": -2, "method": "HSE06", "net_spin_μB": 0, "structure": "One Si lies 0.06 Å outwards from a site of Se, with 3 W at 2.54 Å.", "Bader_charges_e": ["Si +0.03"], "one_electron_levels_in_the_gap_eV": {"HSE06": ["0.59 (×2): filled, 54% on W, 30% on Se, 16% on Si", "0.82: filled, 51% on Si, 30% on W, 19% on Se"], "r²SCAN+rVV10 with spin–orbit coupling": ["0.37 (×2): filled", "0.41 (×2): filled", "0.61 (×2): filled"]}, "charge_correction_eV": 3.2, "nearest_atoms": ["Si 0.00 0.00 1.70", "W 0.00 -1.82 -0.07", "W 1.58 0.91 -0.07", "W -1.58 0.91 -0.07", "Se -1.59 2.74 1.64", "Se 1.58 -2.74 1.64", "Se 3.17 0.00 1.64", "Se 1.59 2.74 1.64", "Se -3.17 0.00 1.64", "Se -1.58 -2.74 1.64", "Se 0.00 0.00 -1.78"]}], "lowest_neutral_shapes_of_the_search": [{"method": "r²SCAN+rVV10, roughly, in the small cell", "above_the_lowest_eV": 0.0, "net_spin_μB": 0, "structure": "One Si lies 0.44 Å inwards from a site of Se, with 3 W at 2.36 Å."}, {"method": "r²SCAN+rVV10, roughly, in the small cell", "above_the_lowest_eV": 0.01, "net_spin_μB": 2, "structure": "One Si lies 0.08 Å inwards from a site of Se, with 3 W at 2.44, 2.48 and 2.50 Å."}, {"method": "r²SCAN+rVV10, roughly, in the small cell", "above_the_lowest_eV": 0.26, "net_spin_μB": 2, "structure": "One Si lies 0.25 Å outwards from a site of Se, with 3 W at 2.66 Å."}], "run_times": ["r²SCAN+rVV10 single point in our DFT code (48 atoms): 22 s on 4 vCPUs (AMD EPYC).", "r²SCAN+rVV10 rough relaxations of the search, up to eight in turn, in our DFT code, 19 runs (48 atoms): 43 to 983 s each on 4 vCPUs (AMD EPYC 9755).", "relaxations with a learned potential, and not DFT (48 atoms): 2 s on one shared H100.", "r²SCAN+rVV10 single point in our DFT code, 6 runs (108 atoms): 72 to 144 s each on 16 vCPUs (AMD EPYC 9755, Intel Xeon, Intel Xeon 6975P-C).", "r²SCAN+rVV10 relaxation in our DFT code, 13 runs (108 atoms): 87 to 307 s each on 16 vCPUs (AMD EPYC 9755, Intel Xeon 6975P-C).", "HSE06 single point in our DFT code (108 atoms): 206 s on 16 vCPUs (Intel Xeon).", "HSE06 relaxation in our DFT code, 12 runs (108 atoms): 12 to 44 s each on one H100.", "HSE06 search for a lower electronic state in our DFT code, 5 runs (108 atoms): 36 to 63 s each on one H100.", "r²SCAN+rVV10 search for a lower electronic state in our DFT code, 5 runs (108 atoms): 267 to 810 s each on 16 vCPUs (AMD EPYC 9755, Intel Xeon 6975P-C).", "screened hybrid single point in our DFT code (108 atoms): 26 s on one H100.", "screened hybrid single point with a search for a lower electronic state in our DFT code, 4 runs (108 atoms): 45 to 94 s each on one H100.", "rev-vdW-DF2 single point in our DFT code (108 atoms): 39 s on 16 vCPUs (Intel Xeon).", "rev-vdW-DF2 relaxation with a search for a lower electronic state in our DFT code, 4 runs (108 atoms): 83 to 242 s each on 16 vCPUs (AMD EPYC 9755, Intel Xeon 6975P-C).", "r²SCAN+rVV10 spin–orbit single point in our DFT code (108 atoms): 21 s on one H100.", "r²SCAN+rVV10 spin–orbit single point with a search for a lower electronic state in our DFT code, 4 runs (108 atoms): 22 to 38 s each on one H100."]}